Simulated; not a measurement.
{"formula": "GaN", "space_group": "P6_3mc", "property": "the gap and the moments in a hybrid functional", "method": {"name": "a hybrid functional, starting from the crystal as relaxed in r²SCAN", "program": "dft", "settings": {"hybrid": "r2SCAN0"}, "run_in": "r²SCAN0", "as_run": ["The DFT code calculated the crystal as relaxed in r²SCAN, with no atom moved, in r²SCAN0, which has 25% exact exchange at every range, with the rest of exchange and correlation from r²SCAN."], "in_general": "Bands and any moments are made self-consistent in the hybrid from the ground state's magnetic order, with atoms held and without spin–orbit coupling. The less a crystal screens, the more exact exchange it needs. In our tests against 125 nonmagnetic solids' measured gaps, HSE06 was mostly nearer where PBE0 gave under 5 eV, which averaged 0.5 too wide. PBE0 was nearer above. Beyond 6.5 eV both fell short. The DFT code gives the levels and the moments, and our own scripts find the band edges among them."}, "notes": ["The DFT code calculated the crystal as relaxed in r²SCAN, with no atom moved, in r²SCAN0, which has 25% exact exchange at every range, with the rest of exchange and correlation from r²SCAN."], "structure": {"cell": {"a": 3.183, "c": 5.183}, "sites": [["Ga", "2b", "1/3", "2/3", 0], ["N", "2b", "1/3", "2/3", 0.3769]], "relaxed_in": "r²SCAN", "starting_structure": "a calculated one from the Materials Project"}, "values": {"band_gap_by_r²SCAN0_in_eV": 4.18}, "notes_on_the_results": {"notes": ["Band gap (r²SCAN0): 4.18 eV, direct, at Γ. r²SCAN's own gap is 2.35 eV, and direct."]}, "run_times": {"this_calculation": ["r²SCAN0 single point (4 atoms, 245 k-points): 6 s on 16 vCPUs (Intel Xeon)."]}}